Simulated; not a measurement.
{"formula": "InTaO4", "space_group": "P2/c", "property": "an insulator's band gap by Slater's half-occupation idea, a semilocal stand-in for GW", "method": {"name": "the DFT-1/2 method, starting from the crystal as relaxed in r²SCAN", "program": "VASP 6.6.1; Quantum ESPRESSO 7.5 for the free atoms' tabulated potentials", "run_in": "PBEsol-1/2", "in_general": "Ferreira, Marques and Teles's method (2008) adds to PBEsol the change in an atom's potential on losing half an electron, cut off to give the widest gap. It is self-consistent, without spin–orbit coupling. Quantum ESPRESSO's atomic code gives that change in the potential, and VASP the levels. Our own scripts trim the change, add it to the PAW data, choose the shells and radii, and find the band edges.", "caveats": ["Its base functional and its rule for d shells were kept here partly because the alternatives overshot measured gaps further, and this crystal may have been among those compared."]}, "structure": {"cell": {"a": 4.843, "b": 5.799, "c": 5.168, "beta": 91.31}, "sites": [["In", "2e", 0, 0.1772, 0.25], ["Ta", "2f", 0.5, 0.6733, 0.25], ["O", "4g", 0.2404, 0.1202, 0.5994], ["O", "4g", 0.2856, 0.3969, 0.0633]], "relaxed_in": "r²SCAN", "starting_structure": "a measured one from the Crystallography Open Database"}, "values": {"band_gap_in_PBEsol-1/2_in_eV": 5.59, "excess_of_the_least_direct_gap_over_the_band_gap_in_PBEsol-1/2_in_eV": 0.12}, "notes_on_the_results": {"notes": ["Band gap in PBEsol-1/2, by VASP, on the structure that r²SCAN gave: 5.59 eV, indirect, from a point near k = (0.33, 0, −0.25) to a point near k = (0.11, 0, 0.44). The least direct gap is 5.71 eV, at a point near k = (0.09, 0, 0.41). Here k is in the reciprocal axes of the conventional cell.", "In plain PBEsol, the valence top's projection on the atoms' orbitals is 95% O p. Half an electron was taken from O 2p.", "The radius was scanned on a coarser k-mesh, where plain PBEsol gives a gap of 3.63 eV. With O 2p's potential cut off at 1.24, 1.45 and 1.70 Å, the gap is 5.44, 5.58 and 5.18 eV, so 1.39 Å was taken, at the peak of a curve through those.", "With the correction, the projection is 95% O p at the valence top, and 54% Ta d and 29% In s at the conduction bottom.", "Band gap in r²SCAN itself, by our DFT code in the ground state: 4.26 eV, indirect, from a point near k = (0.33, 0, −0.26) to a point near k = (0.13, 0, 0.45)."]}, "run_times": {"this_calculation": ["VASP, PBEsol-1/2 ground state and band-edge search, with the coarser runs that choose the correction (12 atoms, 72 k-points): 7.8 min on 16 vCPUs (AMD EPYC)."]}}